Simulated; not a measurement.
{"series": "A molecule breaks one of a surface atom's bonds (the etchant: HCl; the proton's relay: none; the surface: Si(100)-(2×1), with one H on each dimer atom; the site: 1; the atom's end groups at first: Cl; the kind of bond: one to the solid; the earlier steps' gas: HCl)", "what_changes": "the number of earlier steps on that atom, and where an atom has unlike bonds the one that breaks", "about": "These values are gathered from the members' own records, and the series may have further members that aren't given here. A pair of members is compared in the methods that have both. The methods disagree on it if two put it in opposite orders, each by more than any stated margin, and it's otherwise too close to tell if one is within that margin. Signs are counted likewise. A percentage is null where the mean size is within the margin. Agreement between methods doesn't show that they're right.", "quantities": [{"quantity": "the adsorption energy, in eV", "methods_and_checks": ["Plane-wave PAW DFT on slabs in the DFT code, with no zero-point terms. A learned potential proposed the structures, r²SCAN+rVV10 converged them, and any other method is a single point on those. Where 17 saddles from the same search were set against experiments, mostly for small molecules on silicon and metals, r²SCAN+rVV10's energy from the gas was off by 0.38 eV on average (70% of their mean size), and too low in 16. Against seven measured activation energies of eliminations from silanes, halodisilanes and germanes in the gas, r²SCAN+rVV10 with zero-point terms was off by 0.18 eV on average (8%), and missed our mark on the changes between like reactions (0.28 eV off, or about 100% of their mean size). On those molecules ωB97M-V (7%) and CCSD(T) (5%) met our marks. The highest step of one atom's removal didn't predict the measured activation energies of eight whole etches of Si and SiO₂, and missed our mark. Three of those, all by halogens or their atoms, had a stage for which no path to a stable product was found, and the other five were off by 0.8 eV on average (about 80%). RPBE has no dispersion term, so can put a state that dispersion binds, as it does a large adsorbed molecule, far too high. The methods' agreement is therefore also counted without it."], "members": [{"member": "0, (*Si)₂(*SiH)SiCl, bond to *Si (a back bond)", "note": "Its own record lists a doubt.", "HSE06-D3(BJ)": -0.24, "RPBE": 0.1}, {"member": "1, (*Si)₂SiCl₂, bond to *Si (a back bond)", "note": "Its own record lists a doubt.", "r²SCAN+rVV10": -0.16, "HSE06-D3(BJ)": -0.21, "rev-vdW-DF2": -0.18, "RPBE": 0.01, "ωB97M-V": -0.16}, {"member": "2, (*Si)SiCl₃, bond to *Si (a back bond)", "note": "Its own record lists a doubt. Earlier steps left its group in a pit, and the value includes the relief of any strain there.", "r²SCAN+rVV10": -0.17, "HSE06-D3(BJ)": -0.2, "rev-vdW-DF2": -0.17, "RPBE": 0.07, "ωB97M-V": -0.17}]}, {"quantity": "the reaction energy, in eV", "methods_and_checks": ["Plane-wave PAW DFT on slabs in the DFT code, with no zero-point terms. A learned potential proposed the structures, r²SCAN+rVV10 converged them, and any other method is a single point on those. Where 17 saddles from the same search were set against experiments, mostly for small molecules on silicon and metals, r²SCAN+rVV10's energy from the gas was off by 0.38 eV on average (70% of their mean size), and too low in 16. Against seven measured activation energies of eliminations from silanes, halodisilanes and germanes in the gas, r²SCAN+rVV10 with zero-point terms was off by 0.18 eV on average (8%), and missed our mark on the changes between like reactions (0.28 eV off, or about 100% of their mean size). On those molecules ωB97M-V (7%) and CCSD(T) (5%) met our marks. The highest step of one atom's removal didn't predict the measured activation energies of eight whole etches of Si and SiO₂, and missed our mark. Three of those, all by halogens or their atoms, had a stage for which no path to a stable product was found, and the other five were off by 0.8 eV on average (about 80%). RPBE has no dispersion term, so can put a state that dispersion binds, as it does a large adsorbed molecule, far too high. The methods' agreement is therefore also counted without it."], "members": [{"member": "0, (*Si)₂(*SiH)SiCl, bond to *Si (a back bond)", "note": "Its own record lists a doubt.", "r²SCAN+rVV10": -0.14, "HSE06-D3(BJ)": -0.08, "rev-vdW-DF2": -0.11, "RPBE": 0.42, "ωB97M-V": -0.21}, {"member": "0, (*Si)₂(*SiH)SiCl, bond to *SiH (a dimer bond)", "note": "Its own record lists a doubt.", "r²SCAN+rVV10": -0.76, "HSE06-D3(BJ)": -0.76, "rev-vdW-DF2": -0.69, "RPBE": 0.04, "ωB97M-V": -0.9}, {"member": "1, (*Si)₂SiCl₂, bond to *Si (a back bond)", "note": "Its own record lists a doubt. It's to the lowest product found.", "r²SCAN+rVV10": -0.6, "HSE06-D3(BJ)": -0.49, "rev-vdW-DF2": -0.53, "RPBE": -0.16, "ωB97M-V": -0.67}, {"member": "2, (*Si)SiCl₃, bond to *Si (a back bond)", "note": "Its own record lists a doubt. Earlier steps left its group in a pit, and the value includes the relief of any strain there.", "r²SCAN+rVV10": -0.98, "HSE06-D3(BJ)": -0.65, "rev-vdW-DF2": -0.83, "RPBE": -1.73, "ωB97M-V": -0.85}], "agreement": {"margin": 0.03, "all methods but RPBE": {"on_each_member's_sign": {"agree": 4, "disagree": 0}, "on_each_pair's_order": {"agree": 5, "disagree": 1}}, "all methods": {"on_each_member's_sign": {"agree": 2, "disagree": 2}, "on_each_pair's_order": {"agree": 4, "disagree": 2}}, "HSE06-D3(BJ) against r²SCAN+rVV10": {"on_each_member's_sign": {"agree": 4, "disagree": 0}, "on_each_pair's_order": {"agree": 5, "disagree": 1}, "mean_difference": 0.125, "mean_absolute_difference_as_percent_of_the_mean_size": 20.2, "mean_absolute_difference_in_changes_between_members_as_percent_of_their_mean_size": 38.8}, "rev-vdW-DF2 against r²SCAN+rVV10": {"on_each_member's_sign": {"agree": 4, "disagree": 0}, "on_each_pair's_order": {"agree": 6, "disagree": 0}, "mean_difference": 0.08, "mean_absolute_difference_as_percent_of_the_mean_size": 12.9, "mean_absolute_difference_in_changes_between_members_as_percent_of_their_mean_size": 13.4}, "ωB97M-V against r²SCAN+rVV10": {"on_each_member's_sign": {"agree": 4, "disagree": 0}, "on_each_pair's_order": {"agree": 5, "disagree": 1}, "mean_difference": -0.0375, "mean_absolute_difference_as_percent_of_the_mean_size": 16.5, "mean_absolute_difference_in_changes_between_members_as_percent_of_their_mean_size": 30.2}, "RPBE against r²SCAN+rVV10": {"on_each_member's_sign": {"agree": 2, "disagree": 2}, "on_each_pair's_order": {"agree": 5, "disagree": 1}, "mean_difference": 0.263, "mean_absolute_difference_as_percent_of_the_mean_size": 102.8, "mean_absolute_difference_in_changes_between_members_as_percent_of_their_mean_size": 178.0}}}]}